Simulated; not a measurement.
{"formula": "Tl3AgTe2", "space_group": "P2_1/c", "property": "refractive index and optical absorption", "method": {"name": "r²SCAN+rVV10 by independent particles, moved to HSE06's gap, without excitons, local fields, phonons or spin–orbit coupling", "program": "dft", "known_error": "In our tests on 54 crystals with direct gaps over 1.2 eV, it missed the refractive index measured below the gap by 3% on average, while Abbe numbers were about a quarter too high, and absorption near the edge was often only half the measured."}, "notes": ["If p, d or f levels of Tl and Te form a band edge, spin–orbit coupling mixes them, which can brighten a weak or forbidden transition, though not one that parity forbids.", "The onsets share the error of HSE06's gap. In our tests on 56 compounds of Tl, Pb or Bi, HSE06 without spin–orbit coupling missed the measured gap by 0.5 eV on average, and was usually too wide.", "Coordinates of k are in the reciprocal axes of the conventional cell.", "The remaining notes are on the crystal's structure and ground state.", "r²SCAN+rVV10 puts Cu's and Ag's filled d levels too high, so such a compound's gap is typically 0.6 to 1.1 eV too narrow, and can close.", "With spin–orbit coupling a gap in r²SCAN+rVV10 is usually too narrow, so it needn't be nearer the real one than the gap without."], "caution": "Some of these results are doubtful; see the notes after them.", "structure": {"cell": {"a": 11.106, "b": 7.473, "c": 9.857, "beta": 116.29}, "sites": [["Tl", "4e", 0.0872, 0.2126, 0.1676], ["Tl", "4e", 0.2643, 0.0087, 0.5354], ["Tl", "4e", 0.2879, 0.0144, 0.9871], ["Ag", "4e", 0.4046, 0.6661, 0.8235], ["Te", "4e", 0.1251, 0.7316, 0.6897], ["Te", "4e", 0.4629, 0.2295, 0.3547]], "relaxed_in": "r²SCAN+rVV10", "starting_structure": "a measured one from the Crystallography Open Database"}, "values": {"refractive_index_at_long_wavelengths": 3.9, "electronic_permittivity": 15.2, "refractive_index_at_589_nm": 4.8, "refractive_index_at_589_nm_by_polarisation": {"along b": 4.35, "at 16° from c": 4.75, "at 42° from a": 5.28}, "birefringence_at_long_wavelengths": 0.133, "birefringence_at_589_nm": 0.934, "abbe_number": null, "onset_of_direct_absorption_at_1_per_μm_eV": 1.25, "onset_above_band_gap_eV": 0.35, "onset_of_direct_absorption_at_10_per_μm_eV": 1.61, "direct_absorption_at_589_nm_per_μm": 33, "efficiency_of_an_ideal_solar_cell_0.5_μm_thick_by_direct_absorption_percent": 21.5}, "ground_state": {"method": "r²SCAN+rVV10", "program": "dft", "energy_above_hull_meV_per_atom": 0, "magnetic_order": "none"}, "notes_on_the_results": {"notes": ["Every transition is moved up by 0.18 eV, which makes the least direct gap 1.14 eV, as in HSE06. The band gap in HSE06 is 0.90 eV, and without phonons nothing is absorbed between the two.", "The transition across r²SCAN+rVV10's least direct gap, at the zone-boundary point k = (0.5, 0.5, 0), is weak: its Kane energy 2|p|²/m is 0.02 eV, as a mean over polarisations. Several states lie at each end, and the Kane energy is summed over those at one end. The first transition at that point whose mean Kane energy is 1 eV or more lies 0.47 eV higher.", "The polarisations' onsets lie close together: their spread, from where one reaches 1 per μm to where all do, is 0.03 eV.", "Up to 8 eV, the mean ε₂, smoothed by 0.1 eV, has a peak of 22 at 2.9 eV.", "Light of 589 nm lies above the direct gap, so the index there is the real part of a complex one, which we haven't tested and which can change fast with the wavelength. The mean index doesn't rise from 656 nm to 486, where it is 5.12 and 4.35, so it has no Abbe number.", "Sunlight (AM1.5G) offers 52.1 mA/cm² above the band gap of 0.90 eV, of which a film 500 nm thick on a mirror, with no reflection at its front, absorbs 38.6 by direct transitions. With only the radiative loss of a perfect absorber with that gap, a film's efficiency would be 21.5%.", "Spin–orbit coupling, which is left out, narrows the least direct gap by 0.30 eV, and may move the onsets by as much. A solar cell's efficiency could be far from this one.", "The remaining notes are on the crystal's structure and ground state.", "The ground state's band edges weren't searched for again with spin–orbit coupling, so its gap with that may be too wide."]}, "run_times": {"this_property": ["HSE06 single point with band energies (24 atoms, 20 k-points, bands at 9 k-points): 68 s on 32 vCPUs (AMD EPYC).", "HSE06 single point (24 atoms, 20 k-points): 2.9 min on 32 vCPUs (AMD EPYC).", "r²SCAN+rVV10 single point with independent-particle optics (24 atoms, 48 k-points, 24-point k-mesh for the optics, 308 bands, k·p interpolation between the k-points): 85 s on 16 vCPUs (AMD EPYC).", "r²SCAN+rVV10 single point with independent-particle optics (24 atoms, 48 k-points, 1 k-point for the optics, 38 empty bands): 45 s on 16 vCPUs (AMD EPYC).", "Together these used 2.7 vCPU-hours."]}}